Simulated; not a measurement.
{"formula": "In3GaO6", "space_group": "Ia-3", "property": "point defect", "of": {"defect": "interstitial In"}, "method": {"name": "DD-RSH-CAM supercell at one k-point, with the atoms held where r²SCAN left them after a search in PBEsol, and corrected for its size", "program": "VASP 6.6.1, with our DFT code for the band gap and the permittivities, and pydefect 0.10.1 for the correction", "known_error": "This sort of defect wasn't checked systematically, but donors' levels deeper than 0.1 eV were 0.4 eV from measured ones on average, and anion vacancies' 0.2 eV."}, "notes": ["Charges from +3 to +1 were calculated, in a supercell of 80 atoms whose images lie 9.9 Å apart. There, at one mean-value k-point, away from Γ, VASP relaxed five defect structures with PBEsol, and then, with r²SCAN, the best at each charge that the defect held. A relaxation stops, often at its first step in the second functional, once it is predicted to gain under 4 meV more in the first or 8 meV in the second, and that gain is counted. One that runs out of steps may have up to 50 meV left. The size correction (after Kumagai and Oba) uses a static permittivity of 11.2.", "Only its likeliest places were calculated, so a lower one may have been missed.", "The remaining notes are on the crystal's structure and ground state.", "The gap of an oxide of Zn, Cd, In or tetravalent Sn in r²SCAN is often half the real one."], "caution": "Some of these results are doubtful; see the notes after them.", "structure": {"cell": {"a": 9.935}, "sites": [["In", "24d", 0.2864, 0, 0.25], ["Ga", "8a", 0, 0, 0], ["O", "48e", 0.0868, 0.1331, 0.6291]], "relaxed_in": "r²SCAN", "starting_structure": "an ordered model of a disordered alloy, made by putting other elements into a structure from the Materials Project or the Crystallography Open Database and relaxing it with the learned potential PET-OMat"}, "values": {"stable_charges": null, "transition_levels": null}, "ground_state": {"method": "r²SCAN", "program": "our DFT code", "energy_above_hull_meV_per_atom": 39, "magnetic_order": "none"}, "notes_on_the_results": {"notes": ["VASP then ran DD-RSH-CAM on three of the defect's structures and on the perfect cell, with the atoms held. Those are the states that were stable in r²SCAN or might become so, and the hybrid hasn't tested any other charge. The valence-band top is the perfect cell's highest level, moved by r²SCAN's step from its k-point to the true top, and the gap of 3.8 eV is DD-RSH-CAM's by our DFT code. DD-RSH-CAM's share of exact exchange falls from 100% at short range to 23% at long range, which is the inverse of the crystal's electronic permittivity, and is half way between at 0.3 Å.", "Its levels in DD-RSH-CAM aren't settled, since at a charge of +2 a carrier has a wide orbital, which in so small a cell gains up to 0.4 eV too much by exchange with itself.", "Counting from the valence-band top, the study from r²SCAN's energies, in HSE06's gap of 2.7 eV, has (+3/+2) at 1.73 eV; (+2/+1) not settled; (+1/0) not settled. That puts (+3/+2) 1.02 eV below HSE06's conduction-band bottom. Not all of that study's levels are settled.", "These further numbers aren't settled. By DD-RSH-CAM's own states, at +3, +2 and +1, (+3/+2) lies 1.17 eV below the conduction-band bottom. The energy of so spread an electron depends on the cell. At its one k-point, the perfect crystal's lowest empty level lies 1.02 eV above the conduction-band bottom, and the electron gains up to 0.42 eV by exchange with itself.", "The remaining notes are on the crystal's structure and ground state.", "Another structure of this formula, one from Alexandria in space group R-3, lies 19 meV per atom below the crystal."]}, "run_times": {"this_property": ["Our DFT code, r²SCAN DFPT permittivity and Born charges with their ground state (40 atoms, 32 k-points, 32-point k-mesh for the density and further k-points of its own for the field's response): 74 s on 16 vCPUs (AMD EPYC).", "Our DFT code, RPA@r²SCAN dielectric matrix at one q-point with its ground state (40 atoms, 1 k-point, 2,045 empty bands, 150 eV screening cutoff): 52 s on 16 vCPUs (AMD EPYC).", "Our DFT code, DD-RSH-CAM single point (40 atoms, 3×3×3 k-mesh): 96 s on 16 vCPUs (AMD EPYC).", "Our DFT code, DD-RSH-CAM's screened stand-in single point with band energies (40 atoms, 3×3×3 k-mesh, bands at 2 k-points): 2.6 min on 16 vCPUs (AMD EPYC).", "Our DFT code, r²SCAN single point (40 atoms, 3×3×3 k-mesh): 15 s on 4 vCPUs (Intel Xeon Platinum 8259CL).", "Our DFT code, HSE06 single point with band energies (40 atoms, 3×3×3 k-mesh, bands at 2 k-points): 2.5 min on 16 vCPUs (AMD EPYC).", "Our DFT code, r²SCAN single point with band energies (40 atoms, 32 k-points, bands at 4 k-points): 28 s on 4 vCPUs (AMD EPYC).", "Our DFT code, r²SCAN DFPT Γ-point phonons, permittivity and Born charges with their ground state (40 atoms, 32 k-points, 32-point k-mesh for the density and further k-points of its own for the field's response): 2.5 min on 16 vCPUs (AMD EPYC).", "pydefect, finite-size charge corrections, 14 runs: 2 to 3 s each on 4 vCPUs (AMD EPYC), summing to 30 s.", "Its runs, timed or not, include those on the perfect crystal, and the semilocal search for the defect's structures."]}}